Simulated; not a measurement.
{"formula": "Ba2InO3Cl", "space_group": "P4/nmm", "property": "Bader charges", "method": {"name": "r²SCAN, with Bader's analysis of the density", "program": "our DFT code", "known_error": "In our tests on over 100 crystals, our DFT code's and VASP's mean charges of an element differed by 0.01 e in the median, and by about 0.3 e at most, in perchlorates, where our DFT code's match a calculation with all the electrons."}, "notes": ["A Bader charge is not an oxidation state: in a salt it's usually smaller, and in an alloy it also counts how the atoms share the space.", "Our own script averages the atoms' charges, and gives any maximum of the density on a bond between two like atoms of a non-metal or metalloid to those atoms.", "The remaining notes are on the crystal's structure and ground state.", "The gap in r²SCAN is typically 20 to 30% too narrow, by our tests."], "structure": {"origin_choice": 2, "cell": {"a": 4.238, "c": 15.067}, "sites": [["Ba", "2c", 0.25, 0.25, 0.0946], ["Ba", "2c", 0.25, 0.25, 0.3511], ["In", "2c", 0.25, 0.25, 0.7868], ["O", "2c", 0.25, 0.25, 0.9255], ["O", "4f", 0.75, 0.25, 0.237], ["Cl", "2c", 0.25, 0.25, 0.5751]], "relaxed_in": "r²SCAN", "starting_structure": "a calculated one from the Materials Project"}, "values": {"mean_charges_e": {"Ba": 1.56, "In": 1.86, "O": -1.39, "Cl": -0.81}, "mean_basin_volumes_Å3": {"Ba": 24.1, "In": 12.2, "O": 15.1, "Cl": 29.6}}, "ground_state": {"method": "r²SCAN", "program": "our DFT code", "energy_above_hull_meV_per_atom": 0, "magnetic_order": "none"}, "run_times": {"this_property": ["Our DFT code, r²SCAN single point with Bader charges (14 atoms, 243 k-points): 15 s on 4 vCPUs (AMD EPYC)."]}}